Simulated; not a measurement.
{"formula": "BeO", "space_group": "P6_3mc", "property": "point defect", "of": {"defect": "F on O's site"}, "method": {"name": "HSE06 supercell at one k-point, with the atoms relaxed from where r²SCAN left them after a search in PBEsol, and corrected for its size, with r²SCAN's changes of energy in a larger supercell of 224 atoms", "program": "VASP 6.6.1, with our DFT code for the band gap and the permittivities, and pydefect 0.10.1 for the correction", "known_error": "Twenty donors' levels were 0.13 eV from measured ones on average, but the eight deeper than 0.1 eV were 0.3 off and the worst 1.2; those tests had no larger supercell and no relaxation in the hybrid."}, "notes": ["Charges from +1 to −3 were calculated, in a supercell of 104 atoms whose images lie 9.7 Å apart. There, at one mean-value k-point, away from Γ, VASP relaxed 19 defect structures with PBEsol, and then, with r²SCAN, the best at each charge that the defect held. A relaxation stops, often at its first step in the second functional, once it is predicted to gain under 4 meV more in the first or 8 meV in the second, and that gain is counted. One that runs out of steps may have up to 50 meV left. The size correction (after Kumagai and Oba) uses a static permittivity of 6.7 to 7.5 by axis.", "The study in r²SCAN has these doubts. A charge more negative than −1 would be unusual for this defect, and isn't counted. Its last electrons may be trapped on the host's atoms beside it. Whether a charge more negative than −1 is stable isn't known, since that turns on an energy that this method can't give. The hybrid started only from its structures, so a level beside a charge of −3 isn't settled here either.", "Only the nearest neighbours are listed, so longer bonds may be left out.", "The remaining notes are on the crystal's structure and ground state.", "The gap in r²SCAN is typically 20 to 30% too narrow, by our tests."], "caution": "Some of these results are doubtful; see the notes after them.", "structure": {"cell": {"a": 2.691, "c": 4.37}, "sites": [["Be", "2b", "1/3", "2/3", 0], ["O", "2b", "1/3", "2/3", 0.3777]], "relaxed_in": "r²SCAN", "starting_structure": "a measured one from the Crystallography Open Database"}, "values": {"host_band_gap_eV": 9.57, "stable_charges": [1, -1], "further_charges_may_be_stable": true, "transition_levels": [{"charges": "+1/-1", "above_valence_band_eV": 7.82, "below_conduction_band_eV": 1.76}]}, "ground_state": {"method": "r²SCAN", "program": "our DFT code", "energy_above_hull_meV_per_atom": 0, "magnetic_order": "none"}, "notes_on_the_results": {"notes": ["VASP then relaxed the perfect cell and five of the defect's structures in HSE06, on the same lattice. The perfect cell's atoms hardly moved. The valence-band top is the perfect cell's highest level, moved by r²SCAN's step from its k-point to the true top, and the gap of 9.6 eV is HSE06's by our DFT code.", "With r²SCAN, VASP also relaxed the states that are stable or nearly so in a larger supercell, of 224 atoms whose images lie 12.5 Å apart, and corrected them likewise. That changed their energies by −0.03 eV at +1, −0.02 eV at 0, −0.06 eV at −1, −0.19 eV at −2 and −0.51 eV at −3. HSE06 wasn't run in that cell, and its energies at those charges are given the same changes. A still larger cell might move a level by up to as much again, either way.", "As the Fermi level rises through the gap, the defect's charge seems to go from +1 to −1, then −3. (+1/−1) lies 7.82 eV above the valence-band top and 1.76 eV below the conduction-band bottom. It takes more than one electron at once (negative U), and there the charge 0 lies 0.43 eV higher. (−1/−3) isn't settled, and came out 8.85 eV above the valence-band top and 0.73 eV below the conduction-band bottom. It takes more than one electron at once (negative U), and there the charge −2 lies 0.58 eV higher.", "Counting from the valence-band top, the study from r²SCAN's energies, in the same gap, has (+1/−1) at 7.97 eV; (−1/−3) at 9.10 eV. Not all of that study's levels are settled.", "At a charge of +1, it has 4 Be at 1.80 to 1.84 Å, where O had 4 Be at 1.64 Å. At a charge of −1, it has 3 Be at 1.49 to 1.78 Å, where O had 4 Be at 1.64 Å, and lies 0.8 Å off the site. At a charge of −3, it has 3 Be at 1.59 to 1.64 Å, where O had 4 Be at 1.64 Å, and lies 0.9 Å off the site, and one Be atom has moved 1.0 Å off its site.", "The defect's own relaxation in HSE06 gained 0.01 eV at +1, 0.01 eV at 0, 0.01 eV at −1, 0.05 eV at −2 and 0.29 eV at −3.", "The following capture's numbers are only for information, and aren't settled, since one of its two states isn't counted as stable. At a charge of −1 the defect can capture a hole from the valence-band top, which frees 7.39 eV. The atoms then move, by 2.5 amu^½ Å in mass-weighted distance, and give 2.42 eV to phonons, so the emission peaks at 4.96 eV. Of that relaxation, 0.43 eV is the correction for the cell's size, mostly for the ions' polarisation beyond it. The motion and its forces are only those within the cell. By the forces that set off that motion, the phonons' mean energy is 90 meV, and so the Huang–Rhys factor is 27. That makes the band 1.10 eV wide at half its height in the cold, and 1.14 eV at 300 K. The two states' parabolas cross 2.5 eV up, which is the classical barrier to capture without light. Any error in HSE06's gap passes into these energies. This capture is at the level (0/−1), 7.39 eV above the valence-band top and 2.19 eV below the conduction-band bottom. That isn't among the levels above, since the state at a charge of 0 misses being stable by 0.43 eV where it comes nearest. In that state, with one unpaired electron and 45% of the atoms' spin on one Be, it has 3 Be at 1.60 to 1.72 Å, where O had 4 Be at 1.64 Å, and lies 0.6 Å off the site.", "HSE06 often makes so wide a gap too narrow, by a few tenths of an eV or, in the widest, by over 2 eV, so levels may lie further from one edge or both than is given, and one just inside the true gap may be missed."]}, "run_times": {"this_property": ["Our DFT code, r²SCAN single point (4 atoms, 486 k-points): 7 s on 4 vCPUs (Intel Xeon Platinum 8259CL).", "Our DFT code, HSE06 single point (4 atoms, 245 k-points): 2 s on 16 vCPUs (AMD EPYC).", "Our DFT code, r²SCAN single point with band energies (4 atoms, 847 k-points, bands at 4 k-points): 4 s on 4 vCPUs (AMD EPYC).", "Our DFT code, r²SCAN DFPT Γ-point phonons, permittivity and Born charges with their ground state (4 atoms, 486 k-points, 486-point k-mesh for the density and further k-points of its own for the field's response): 9 s on 4 vCPUs (AMD EPYC).", "pydefect, finite-size charge corrections, 29 runs: 1 to 3 s each on 4 vCPUs (AMD EPYC), summing to 65 s.", "Its runs, timed or not, include those on the perfect crystal, and the semilocal search for the defect's structures."]}}